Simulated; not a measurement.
{"formula": "CrO", "space_group": "Cccm", "property": "surface energy and band edges", "of": {"face": "(1 1 0)", "termination": "half a plane of Cr, with CrO2 at 1.48 Å beneath it as cut"}, "method": {"name": "r²SCAN+U (U = 1 eV on Cr) on a slab, with HSE06 for the band edges that are marked so", "program": "dft", "known_error": "Magnets with a gap are untested, and on ten faces of other crystals ionisation energies were on average 0.8 eV too low in r²SCAN and 0.4 eV off in HSE06, and up to 1.7 and 1.1 too low. No slab in those tests had a U."}, "notes": ["The slab was started in the crystal's magnetic order, and no other was tried at the face.", "The moments are sizes, for each element's outermost atoms, however deep those lie. Each is within a sphere whose radius is about 0.4 of its atom's shortest bond, so a change in that bond at the face changes the value by that alone.", "The cut leaves half of one plane on each side, and a face that ends in a whole plane can have very different values.", "The cut breaks 12.6 Cr–O (2.00 Å) bonds per nm², besides 18.9 Cr–Cr (2.96 Å) contacts, for the two new faces together.", "The slab is bare and stoichiometric. A learned potential (PET-OMat) chose its cut and starting positions, from which r²SCAN+U relaxed it, with its middle held. A reconstruction may have been missed.", "The remaining notes are on the crystal's structure and ground state.", "In our tests on oxides, the gap in r²SCAN with a U missed measured ones by 0.5 eV on average, and was about as often too wide as too narrow.", "r²SCAN+U can choose the wrong magnetic order, or give one to a crystal that really has none."], "caution": "Some of these results are doubtful; see the notes after them.", "values": {"surface_energy_J_per_m2": 1.02, "ionisation_energy_eV": 4.03, "electron_affinity_eV": 2.29, "ionisation_energy_hse06_eV": 4.65, "electron_affinity_hse06_eV": 1.8, "gap_at_face_eV": 1.74, "tensile_surface_stress_averaged_over_directions_N_per_m": 0.6, "outer_atoms_move_out_from_slab_middle_A": {"Cr": -0.85}, "moment_within_spheres_of_topmost_atoms_μB": {"Cr": 2.92}, "their_moment_within_spheres_in_the_crystal_μB": {"Cr": 2.87}}, "structure": {"cell": {"a": 4.144, "b": 4.237, "c": 5.355}, "sites": [["Cr", "4e", 0.25, 0.25, 0], ["O", "4a", 0, 0, 0.25]], "relaxed_in": "r²SCAN+U (U = 1 eV on Cr)", "starting_structure": "a calculated one from the Materials Project", "slab": {"atoms": 96, "thickness_A": 17.8, "surface_cell": {"a": 5.93, "b": 10.71, "gamma": 90.0}}}, "ground_state": {"method": "r²SCAN+U", "program": "dft", "energy_above_hull_meV_per_atom": 79, "magnetic_order": "antiferromagnetic"}, "notes_on_the_results": {"notes": ["Relaxing forms new Cr–O bonds of 2.01 Å in place of severed ones.", "It moves Cr atoms by up to 1.6 Å, so the values are of a face that has rearranged, and may no longer end as it was cut.", "In HSE06 the crystal and the slab may have their open shells in different states, so its band edges are less sure.", "In the slab's middle, the orbitals that have a U started from the crystal's own filling. Near its faces they went on from a thinner slab's, which had started from that too. The free atoms were slightly shaken. Some or all of the outer Cr ions ended in another filling than the crystal's. The outer ions' other fillings weren't searched, and one may lie lower.", "The remaining notes are on the crystal's structure and ground state.", "The crystal's relaxation began in space group C2/c with 4 atoms in the primitive cell, and ended within 0.03 Å of the higher symmetry of space group Cccm.", "The lowest calculated mixture of competing phases rests on the fitted energy of Cr, with which that metal's compounds are usually off by 0.1 eV for each of its atoms, and seldom by over 0.3. Alloys and other metal-rich compounds of Cr are left out in r²SCAN+U, and one of them might lower the mixture.", "In rougher runs, whose k-points may differ, another magnetic order lies only 0.2 meV per Cr above the one that is given, and has a gap in r²SCAN+U that is about 0.5 eV wider."]}, "run_times": {"this_property": ["The learned potential PET-OMat, first guess at the structure, which DFT may not use (8 atoms): 14 s on 4 vCPUs (AMD EPYC).", "The learned potential PET-OMat, screening and relaxations of candidate slabs, 3 runs (at most 96 atoms): from 68 s (1 face) to 3.4 min (12 faces) on 16 vCPUs, summing to 6.3 min.", "r²SCAN+U relaxation in a fixed cell, 9 runs (spin-polarised): from 13 s (8 atoms, 120 k-points, 4 steps) to 5.6 min (96 atoms, 6 k-points, cell with vacuum, 6 steps) on 16 vCPUs (Intel Xeon), summing to 21 min.", "r²SCAN+U single point, 3 runs (spin-polarised): from 13 s (8 atoms, 120 k-points) to 31 s (16 atoms, 72 k-points) on 4 vCPUs (Intel Xeon), summing to 68 s.", "r²SCAN+U single point, 9 runs (spin-polarised, cell with vacuum): from 30 s (40 atoms, 6 k-points) to 5.1 min (96 atoms, 8 k-points) on 16 vCPUs (Intel Xeon), summing to 17 min.", "r²SCAN+U single point with band energies, 3 runs (spin-polarised, cell with vacuum): from 2.7 min (56 atoms, 12 k-points, bands at 29 k-points) to 13 min (96 atoms, 8 k-points, bands at 22 k-points) on 16 vCPUs (Intel Xeon), summing to 25 min.", "r²SCAN+U single point with band energies (8 atoms, 72 k-points, bands at 1 k-point, spin-polarised): 9 s on 4 vCPUs (Intel Xeon).", "HSE06 single point with band energies (8 atoms, 72 k-points, bands at 7 k-points, spin-polarised): 21 s on 16 vCPUs (AMD EPYC).", "HSE06 single point, 2 runs (64 atoms, 6 k-points, spin-polarised, cell with vacuum): 98 min to 1.9 h each on 32 vCPUs (Intel Xeon).", "HSE06 single point (40 atoms, 6 k-points, spin-polarised, cell with vacuum): 35 min on 16 vCPUs (Intel Xeon).", "Together these used 140 vCPU-hours.", "These runs were for 3 cuts of its faces together."]}}